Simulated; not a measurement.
{"formula": "Na2Nb2(P2O7)3", "space_group": "P6_3/m", "property": "surface energy and band edges", "of": {"face": "(1 1 -2 0)", "termination": "4 O, with 2 O (out of P2O2) at 0.12 Å, half a plane of O at 0.64 Å, 2 P (out of P2O2) at 1.22 Å and P4O at 1.54 Å beneath it as cut"}, "method": {"name": "r²SCAN on a slab, with HSE06 for the band edges that are marked so", "program": "dft", "known_error": "In our tests on ten faces, ionisation energies were on average 0.4 eV off in HSE06 and 0.8 in r²SCAN, and up to 1.1 and 1.7 too low (MgO), and seven faces' affinities 0.3 and 0.4 eV off on average, and up to 0.9 and 1.2; the surface energy is untested."}, "notes": ["The band edges are the crystal's own, and leave out the face's states in the gap.", "The cut isn't flat, but goes round some atoms.", "The cut breaks 4.0 Na–O (2.34 to 2.37 Å) and 4.0 Nb–O (1.96 to 1.97 Å) bonds per nm², for the two new faces together.", "The slab is bare and stoichiometric. A learned potential (PET-OMat) chose its cut and starting positions, from which r²SCAN relaxed it, with its middle held. A reconstruction may have been missed.", "The remaining notes are on the crystal's structure and ground state.", "In a wide-gap oxide of Ti, V, Nb, Ta, Mo or W, the gap in r²SCAN is typically 0 to 15% below the measured edge of absorption, by our tests."], "caution": "Some of these results are doubtful; see the notes after them.", "values": {"surface_energy_J_per_m2": 0.97, "ionisation_energy_eV": 10.52, "electron_affinity_eV": 7.25, "ionisation_energy_hse06_eV": 11.46, "electron_affinity_hse06_eV": 7.12, "gap_at_face_eV": 1.09, "filled_surface_states_above_valence_top_eV": 2.18, "tensile_surface_stress_averaged_over_directions_N_per_m": 0.1, "outer_atoms_move_out_from_slab_middle_A": {"O": {"least": -0.11, "greatest": 0.0}}}, "structure": {"cell": {"a": 9.098, "c": 12.652}, "sites": [["Na", "2a", 0, 0, 0.25], ["Na", "2b", 0, 0, 0], ["Nb", "4f", "1/3", "2/3", 0.0264], ["P", "12i", 0.0223, 0.36, 0.6346], ["O", "6h", 0.4432, 0.3786, 0.25], ["O", "12i", 0.0419, 0.2096, 0.6265], ["O", "12i", 0.1433, 0.5104, 0.5647], ["O", "12i", 0.1612, 0.6771, 0.1134]], "relaxed_in": "r²SCAN", "starting_structure": "a calculated one from the Materials Project", "slab": {"atoms": 310, "thickness_A": 22.7, "surface_cell": {"a": 12.65, "b": 15.76, "gamma": 90.0}}}, "ground_state": {"method": "r²SCAN", "program": "dft", "energy_above_hull_meV_per_atom": 0, "magnetic_order": "none"}, "notes_on_the_results": {"notes": ["The surface stress isn't converged with thickness: a thinner slab gives 0.3 N/m."]}, "run_times": {"this_property": ["The learned potential PET-OMat, first guess at the structure, which DFT may not use (62 atoms): 17 s on 4 vCPUs (AMD EPYC).", "The learned potential PET-OMat, screening and relaxations of candidate slabs, 6 runs: from 13 s (at most 128 atoms) to 29 min (at most 200 atoms, 6 faces) on 16 vCPUs (AMD EPYC), summing to 65 min.", "r²SCAN single point, 24 runs: from 14 s (62 atoms, 24 k-points) to 17 min (186 atoms, 24 k-points, cell with vacuum) on 16 vCPUs (Intel Xeon), summing to 88 min.", "r²SCAN relaxation in a fixed cell, 6 runs (4 k-points, cell with vacuum): from 2.8 min (124 atoms, 11 steps) to 8.5 min (248 atoms, 10 steps) on 16 vCPUs (Intel Xeon), summing to 35 min.", "r²SCAN single point with band energies, 4 runs: from 19 s (62 atoms, 18 k-points, bands at 1 k-point) to 11 min (310 atoms, 4 k-points, bands at 12 k-points, cell with vacuum) on 16 vCPUs (Intel Xeon), summing to 24 min.", "r²SCAN single point with band energies (62 atoms, 2×2×2 k-mesh, bands at 1 k-point): 35 s on 4 vCPUs (Intel Xeon).", "HSE06 single point (62 atoms, 2×2×2 k-mesh): 31 s on 32 vCPUs (Intel Xeon).", "HSE06 single point, 2 runs (cell with vacuum): 3.6 min (124 atoms, 2 k-points) and 7.2 min (186 atoms, 1 k-point) on 16 vCPUs (Intel Xeon).", "Together these used 60 vCPU-hours.", "These runs were for 7 cuts of its faces together."]}}